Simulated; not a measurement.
{"formula": "BaAlSi4O3N5", "space_group": "Cmc2_1", "property": "piezoelectric response", "method": {"name": "r²SCAN, from the Berry phases and stresses of strained cells, the Born charges and the vibrations at Γ, at 0 K", "program": "dft", "known_error": "In our tests of r²SCAN on three crystals like wurtzite, d₃₃ was 2 to 20% from the measured one, and a soft crystal's coefficients, or those whose electrons' and atoms' parts largely cancel, can be much further off."}, "notes": ["The coefficients are the independent ones of one domain, in Voigt's notation, with x along a and y in the plane of a and b. e is for a held strain, and d for a free crystal. Both change sign in the inverted crystal.", "The remaining notes are on the crystal's structure and ground state.", "The gap in r²SCAN is typically 20 to 30% too narrow, by our tests."], "structure": {"cell": {"a": 5.631, "b": 13.701, "c": 9.377}, "sites": [["Ba", "4a", 0, 0.0274, 0], ["Al", "4a", 0, 0.4714, 0.2712], ["Si", "4a", 0, 0.2891, 0.0607], ["Si", "4a", 0, 0.2976, 0.5029], ["Si", "8b", 0.2488, 0.3279, 0.7826], ["O", "4a", 0, 0.4, 0.1165], ["O", "8b", 0.2471, 0.4468, 0.7622], ["N", "4a", 0, 0.1999, 0.3788], ["N", "4a", 0, 0.2908, 0.875], ["N", "4a", 0, 0.4076, 0.4349], ["N", "8b", 0.2484, 0.2235, 0.1139]], "relaxed_in": "r²SCAN", "starting_structure": "a calculated one from the Open Quantum Materials Database"}, "values": {"largest_longitudinal_e_C_per_m2": 0.66, "largest_longitudinal_d_pC_per_N": 3.4, "largest_shear_d_pC_per_N": 8.4, "size_of_hydrostatic_d_pC_per_N": 0.2, "largest_longitudinal_g_mV_m_per_N": 21.3, "largest_thickness_coupling_k2_percent": 0.9, "largest_shear_thickness_coupling_k2_percent": 3.2, "largest_clamped_film_e31f_C_per_m2": 0.85, "largest_harvesting_figure_GPa": 4.5, "e_C_per_m2": {"e15": -0.81, "e24": 0.11, "e31": -0.14, "e32": 0.0, "e33": 0.08}, "d_pC_per_N": {"d15": -8.4, "d24": 1.2, "d31": -0.6, "d32": -0.1, "d33": 0.5}, "elastic_constants_GPa": {"C11": 325, "C12": 60.6, "C13": 93.8, "C22": 223, "C23": 107, "C33": 294, "C44": 93.4, "C55": 95.8, "C66": 46.0}}, "ground_state": {"method": "r²SCAN", "program": "dft", "energy_above_hull_meV_per_atom": 40, "magnetic_order": "none"}, "notes_on_the_results": {"notes": ["The longitudinal e is largest in size along (x, y, z) = (0.83, 0.00, 0.56), at −0.66 C/m². Of that, −0.30 comes from the electrons with the atoms held, and −0.36 from the atoms' shifts, to which the vibration at 54 cm⁻¹ (55% Ba, 18% N, 13% O and 13% Si, by kinetic energy) gives −0.57.", "A plate's most nearly longitudinal thickness vibration has a coupling k² of up to 0.9%, with the plate's normal along (x, y, z) = (0.77, 0.00, 0.64). Along it, the static permittivity with the cell held is 16.9, and the stiffness against stretching is 301 GPa. A shear thickness vibration's k² is up to 3.2%, with the normal along a. Its motion is along (x, y, z) = (0.00, 0.00, 1.00), with an e of 0.81 C/m² in size and a stiffness at zero field of 95.8 GPa. The static permittivity along that normal is 23.3.", "In a film that its substrate holds in the plane, the transverse coefficient e₃₁,f, which is the charge on its faces for a stretch in the plane, is up to 0.85 C/m² in size, with the film's normal along (x, y, z) = (0.83, 0.00, 0.56). With that normal, e₃₁,f is +0.85 C/m² for a stretch along (x, y, z) = (−0.56, 0.00, 0.83), against +0.21 for one across that. Of the +0.85, +0.37 comes from the electrons with the atoms held, and +0.48 from the atoms' shifts, to which the vibration at 54 cm⁻¹ (55% Ba, 18% N, 13% O and 13% Si, by kinetic energy) gives +0.76. The harvesting figure e₃₁,f²/ε is up to 4.5 GPa, with the normal along (x, y, z) = (0.79, 0.00, 0.62), where e₃₁,f is 0.84 C/m² in size and the film's relative permittivity is 17.6.", "In size, the largest longitudinal d is 3.4 pC/N, along (x, y, z) = (0.83, 0.00, 0.56). The largest voltage coefficient g of a plate with electrodes on its faces, which is d over the free crystal's permittivity, both along its normal, is 21.3 mV m/N, along (x, y, z) = (0.73, 0.00, 0.68). The largest shear coefficient of any cut is 8.4 pC/N in size, with the field along a, and the shear in a plane that contains the field. The hydrostatic coefficient, which is the polarisation that an equal pressure on all sides gives, is 0.2 pC/N in size. For a field along the polar axis, in whichever sense gives the larger result, the least of the three principal strain coefficients is −0.5 pC/N. That is no further from zero than its error of 0.8 pC/N, so its sign isn't settled."]}, "run_times": {"this_property": ["r²SCAN DFPT Γ-point phonons, permittivity and Born charges with their ground state (28 atoms, 45 k-points, further k-points of its own for the field's response): 81 s on 16 vCPUs (AMD EPYC).", "r²SCAN single point with Berry-phase polarisation (28 atoms, 75 k-points): 28 s on 4 vCPUs (AMD EPYC).", "r²SCAN single point with Berry-phase polarisation, 6 runs (28 atoms, 75 k-points): 11 to 13 s each on 16 vCPUs (AMD EPYC), summing to 71 s.", "Together these used 42 vCPU-minutes."]}}